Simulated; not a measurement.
{"material": "amorphous Sn₀.₆Zn₀.₄O₁.₆ on Si", "family": "amorphous insulators on silicon, germanium and other cubic channels", "design": {"channel": "Si", "host": "Sn", "guest": "Zn", "share": 0.4, "nitrogen": 0}, "what": "one cell of amorphous Sn₀.₆Zn₀.₄O₁.₆", "formula": "Sn27Zn18O72", "method": "Quenched from the melt with the learned potential PET-MAD, which also gave the vibrations, and relaxed with its cell in r²SCAN (our DFT code). The gap with vibrations is from one snapshot, so its difference from the gap at rest is noisy. A gap is at Γ. It passes over one filled level for every 20 anions, and up to as many empty ones that are spread over fewer than ten atoms. The optical permittivity is from r²SCAN in VASP.", "check_against_measurements": {"summary": "This method failed its check, against internal photoemission from one group on 12 channels and photoemission from seven groups on silicon. Between channels, a change in the insulator's conduction edge over the channel's valence edge was 0.68 eV off (root mean square), where 0.5 was allowed and predicting no change gives 0.70. A change of insulator was 0.69 eV off for electrons, against 0.64, and 0.87 for holes, against 0.92. Without silica, both were about twice as far off as predicting no change. Against internal photoemission, the conduction edges of insulators other than silica lay 0.5 eV too low on silicon, on average, and 0.5 eV too high on germanium. Barriers for holes were 0.7 eV too high on average, and Al₂O₃'s and HfO₂'s on silicon 0.9 to 2.3 eV too high. Nine of the alloy channels weren't compared, SiGe among them. The channel's gap, which the barrier for electrons subtracts, is unchecked, as are the density, the permittivity and the bonds.", "properties": {}}, "caveats": ["By our own rule, a cell is partly crystallised if its cations' strongest Bragg peak is over half a perfect crystal's. Glassy ones have 0.15 to 0.4 of it, and some lie between.", "The hybrid's gaps of these glasses can miss those of real films by about 2 eV either way. Silica's is 9.9 eV against a measured 8.9 (Afanas'ev and Stesmans, 2000)."], "quench_ps": 15.0, "partly_crystallised": false, "density_g_cm3": 6.102, "optical_permittivity_zz": 4.149, "gap_ev": {"r2scan": 1.406, "hse06": 2.492, "dielectric_dependent_pbe0": 3.132, "dielectric_dependent_pbe0_with_vibrations": 3.044}, "cations": {"Sn": {"anions_around": 5.704, "median_bond_angstrom": 2.064}, "Zn": {"anions_around": 4.111, "median_bond_angstrom": 2.003}}, "largest_force_left_ev_angstrom": 0.022, "structure_from_learned_potential": {"lattice_angstrom": [[11.474, 0.0, 0.0], [0.0, 11.474, 0.0], [0.0, 0.0, 11.474]], "sites_fractional": [["O", 0.7259, 0.9473, 0.4188], ["Sn", 0.4311, 0.3095, 0.2544], ["O", 0.743, 0.8335, 0.0673], ["O", 0.7037, 0.4794, 0.7514], ["Sn", 0.5239, 0.122, 0.7885], ["O", 0.2422, 0.9258, 0.1776], ["Zn", 0.0356, 0.9398, 0.8921], ["Zn", 0.902, 0.7046, 0.1808], ["Zn", 0.1445, 0.2529, 0.1621], ["O", 0.1546, 0.2459, 0.8864], ["O", 0.0488, 0.7646, 0.1003], ["Sn", 0.4753, 0.807, 0.5179], ["O", 0.3081, 0.8038, 0.5502], ["Zn", 0.8714, 0.5673, 0.5029], ["O", 0.8643, 0.3375, 0.3327], ["O", 0.7687, 0.3774, 0.0875], ["Sn", 0.6833, 0.3303, 0.6445], ["Sn", 0.3331, 0.9324, 0.8425], ["O", 0.2624, 0.5269, 0.5847], ["Zn", 0.6501, 0.0607, 0.5324], ["O", 0.9251, 0.8939, 0.2619], ["O", 0.9139, 0.1007, 0.4168], ["O", 0.2726, 0.2387, 0.5635], ["O", 0.7956, 0.6957, 0.7474], ["O", 0.405, 0.1603, 0.3406], ["Zn", 0.6406, 0.8919, 0.7561], ["O", 0.5812, 0.1081, 0.9616], ["O", 0.4179, 0.409, 0.4077], ["Zn", 0.8732, 0.4879, 0.7452], ["O", 0.1726, 0.5977, 0.8138], ["O", 0.6954, 0.2244, 0.4946], ["Zn", 0.6998, 0.0242, 0.2723], ["O", 0.5979, 0.283, 0.7975], ["O", 0.1084, 0.3572, 0.6937], ["O", 0.7636, 0.7143, 0.2841], ["O", 0.751, 0.1045, 0.1418], ["O", 0.1186, 0.1112, 0.2488], ["Sn", 0.0722, 0.9292, 0.1748], ["Zn", 0.3046, 0.0573, 0.2458], ["O", 0.8916, 0.9354, 0.6368], ["O", 0.2503, 0.0204, 0.7049], ["Zn", 0.3022, 0.2264, 0.9749], ["Sn", 0.9005, 0.9221, 0.4406], ["Sn", 0.0179, 0.4233, 0.3129], ["O", 0.9766, 0.7749, 0.865], ["Sn", 0.9451, 0.761, 0.6757], ["Sn", 0.6276, 0.6315, 0.695], ["Zn", 0.0991, 0.4911, 0.5802], ["O", 0.5434, 0.4239, 0.5869], ["O", 0.6164, 0.7473, 0.8531], ["O", 0.1151, 0.7947, 0.6668], ["O", 0.482, 0.9575, 0.7515], ["Sn", 0.7945, 0.7518, 0.9178], ["O", 0.8153, 0.1671, 0.92], ["O", 0.2987, 0.6585, 0.0277], ["Sn", 0.8459, 0.0696, 0.7582], ["Sn", 0.4749, 0.4036, 0.8622], ["O", 0.3657, 0.1119, 0.8764], ["O", 0.1862, 0.8751, 0.9201], ["O", 0.0149, 0.0871, 0.8119], ["O", 0.6278, 0.8006, 0.6098], ["Sn", 0.1335, 0.7066, 0.9526], ["Sn", 0.4545, 0.7094, 0.9359], ["O", 0.8391, 0.6171, 0.0167], ["Sn", 0.3905, 0.1148, 0.509], ["Sn", 0.1792, 0.9223, 0.5723], ["O", 0.0099, 0.3049, 0.0822], ["O", 0.6234, 0.4936, 0.2871], ["O", 0.4971, 0.1839, 0.6218], ["O", 0.1032, 0.5296, 0.0181], ["Zn", 0.9821, 0.1852, 0.9658], ["O", 0.0735, 0.927, 0.4327], ["Zn", 0.2671, 0.6722, 0.6781], ["O", 0.3577, 0.7607, 0.7955], ["Sn", 0.3654, 0.3893, 0.5831], ["Sn", 0.9202, 0.4591, 0.043], ["O", 0.4327, 0.878, 0.9829], ["O", 0.8454, 0.2199, 0.6687], ["O", 0.0755, 0.0949, 0.5895], ["O", 0.539, 0.7217, 0.37], ["O", 0.8313, 0.4088, 0.569], ["Sn", 0.6842, 0.2317, 0.0353], ["O", 0.974, 0.5866, 0.6553], ["Sn", 0.6282, 0.7674, 0.1965], ["Sn", 0.1409, 0.4283, 0.8536], ["O", 0.9906, 0.0143, 0.0415], ["Sn", 0.8738, 0.256, 0.4903], ["O", 0.4793, 0.6346, 0.579], ["Sn", 0.2585, 0.5041, 0.1047], ["O", 0.5911, 0.26, 0.2063], ["O", 0.5494, 0.6606, 0.0827], ["O", 0.8862, 0.7545, 0.5017], ["O", 0.5666, 0.9292, 0.2091], ["Sn", 0.5497, 0.5398, 0.4366], ["O", 0.4995, 0.9784, 0.4899], ["O", 0.255, 0.0302, 0.4464], ["Zn", 0.7213, 0.3585, 0.2614], ["O", 0.677, 0.0559, 0.7046], ["O", 0.4084, 0.4671, 0.1795], ["O", 0.5539, 0.3682, 0.0086], ["O", 0.023, 0.5368, 0.4368], ["Zn", 0.7181, 0.7544, 0.4485], ["O", 0.3155, 0.2202, 0.142], ["O", 0.4926, 0.569, 0.8285], ["Sn", 0.0942, 0.1194, 0.4184], ["O", 0.1781, 0.4106, 0.2355], ["O", 0.6998, 0.5954, 0.5204], ["Sn", 0.1531, 0.1838, 0.7156], ["O", 0.3546, 0.3518, 0.7537], ["O", 0.0541, 0.2918, 0.4388], ["O", 0.3018, 0.4081, 0.9603], ["Zn", 0.5729, 0.4965, 0.122], ["O", 0.7946, 0.9289, 0.8654], ["Zn", 0.816, 0.9936, 0.0339], ["Zn", 0.5343, 0.9835, 0.0569], ["O", 0.9436, 0.5318, 0.2005], ["O", 0.9594, 0.4244, 0.8744]]}, "structure_after_r2scan": {"lattice_angstrom": [[11.654, 0.14, 0.188], [0.14, 11.362, -0.053], [0.188, -0.053, 11.377]], "sites_fractional": [["O", 0.731, 0.9508, 0.4203], ["Sn", 0.4276, 0.3082, 0.2526], ["O", 0.7305, 0.8371, 0.0675], ["O", 0.7083, 0.4804, 0.7534], ["Sn", 0.5224, 0.1215, 0.7841], ["O", 0.2439, 0.9176, 0.1783], ["Zn", 0.0357, 0.9413, 0.8866], ["Zn", 0.9039, 0.7098, 0.1855], ["Zn", 0.144, 0.2512, 0.158], ["O", 0.1561, 0.2476, 0.8867], ["O", 0.0538, 0.7606, 0.0997], ["Sn", 0.4784, 0.81, 0.5261], ["O", 0.3126, 0.8064, 0.556], ["Zn", 0.8748, 0.5678, 0.5055], ["O", 0.862, 0.3386, 0.3313], ["O", 0.765, 0.3788, 0.0864], ["Sn", 0.686, 0.3348, 0.6448], ["Sn", 0.3339, 0.9335, 0.8419], ["O", 0.2669, 0.5255, 0.5795], ["Zn", 0.6478, 0.0648, 0.5327], ["O", 0.9321, 0.8849, 0.2618], ["O", 0.9188, 0.0978, 0.4148], ["O", 0.2734, 0.2375, 0.5652], ["O", 0.7959, 0.7016, 0.7467], ["O", 0.4016, 0.1572, 0.3358], ["Zn", 0.6418, 0.8924, 0.7578], ["O", 0.5809, 0.1086, 0.9577], ["O", 0.4239, 0.406, 0.4085], ["Zn", 0.8786, 0.4772, 0.7416], ["O", 0.1762, 0.597, 0.8095], ["O", 0.6982, 0.2282, 0.4942], ["Zn", 0.6903, 0.0226, 0.2745], ["O", 0.5913, 0.284, 0.7911], ["O", 0.1081, 0.3594, 0.6928], ["O", 0.7601, 0.7197, 0.2852], ["O", 0.7456, 0.1036, 0.1435], ["O", 0.1194, 0.1072, 0.2435], ["Sn", 0.0771, 0.926, 0.1711], ["Zn", 0.3057, 0.0542, 0.237], ["O", 0.8949, 0.9371, 0.6376], ["O", 0.2462, 0.0198, 0.7071], ["Zn", 0.3003, 0.2274, 0.9735], ["Sn", 0.9031, 0.9204, 0.4403], ["Sn", 0.0138, 0.4214, 0.3097], ["O", 0.9767, 0.7763, 0.8651], ["Sn", 0.9468, 0.761, 0.6764], ["Sn", 0.6316, 0.6329, 0.6985], ["Zn", 0.1053, 0.4952, 0.5757], ["O", 0.5453, 0.4248, 0.5873], ["O", 0.6158, 0.7486, 0.8551], ["O", 0.1136, 0.7927, 0.6639], ["O", 0.4808, 0.9551, 0.7432], ["Sn", 0.7933, 0.7541, 0.9187], ["O", 0.8129, 0.1747, 0.9199], ["O", 0.2967, 0.6588, 0.0269], ["Sn", 0.8433, 0.0717, 0.7614], ["Sn", 0.4697, 0.4039, 0.8649], ["O", 0.367, 0.1126, 0.8731], ["O", 0.185, 0.878, 0.9189], ["O", 0.0106, 0.0923, 0.8129], ["O", 0.6312, 0.8018, 0.609], ["Sn", 0.1356, 0.7072, 0.9481], ["Sn", 0.4536, 0.7114, 0.9408], ["O", 0.8399, 0.6223, 0.0201], ["Sn", 0.3883, 0.1102, 0.5045], ["Sn", 0.1781, 0.9214, 0.5728], ["O", 0.0052, 0.3046, 0.0886], ["O", 0.6224, 0.498, 0.2858], ["O", 0.494, 0.1808, 0.6147], ["O", 0.1049, 0.5271, 0.0163], ["Zn", 0.975, 0.1859, 0.9705], ["O", 0.0754, 0.9231, 0.4327], ["Zn", 0.2784, 0.669, 0.6764], ["O", 0.3586, 0.759, 0.7993], ["Sn", 0.3702, 0.3844, 0.5823], ["Sn", 0.9148, 0.4601, 0.0447], ["O", 0.4326, 0.8836, 0.9829], ["O", 0.8414, 0.2197, 0.668], ["O", 0.0765, 0.0954, 0.589], ["O", 0.5342, 0.7204, 0.3736], ["O", 0.8367, 0.4093, 0.5701], ["Sn", 0.6797, 0.2317, 0.0358], ["O", 0.9757, 0.585, 0.6566], ["Sn", 0.6224, 0.7654, 0.2032], ["Sn", 0.1409, 0.4293, 0.8536], ["O", 0.9892, 0.0122, 0.043], ["Sn", 0.874, 0.2541, 0.487], ["O", 0.4821, 0.6382, 0.5896], ["Sn", 0.2555, 0.5061, 0.106], ["O", 0.5895, 0.2627, 0.2074], ["O", 0.5446, 0.6625, 0.0876], ["O", 0.8876, 0.7529, 0.502], ["O", 0.5611, 0.9308, 0.2128], ["Sn", 0.5515, 0.5413, 0.4408], ["O", 0.5034, 0.9775, 0.4831], ["O", 0.2556, 0.0258, 0.4443], ["Zn", 0.7208, 0.3595, 0.2613], ["O", 0.6772, 0.0552, 0.7055], ["O", 0.4018, 0.4681, 0.1817], ["O", 0.552, 0.3676, 0.0081], ["O", 0.0259, 0.5367, 0.4339], ["Zn", 0.722, 0.7555, 0.4522], ["O", 0.3148, 0.2175, 0.1408], ["O", 0.4971, 0.5687, 0.8352], ["Sn", 0.0955, 0.114, 0.4155], ["O", 0.1743, 0.4099, 0.2331], ["O", 0.7008, 0.5929, 0.5204], ["Sn", 0.1505, 0.1844, 0.715], ["O", 0.3539, 0.3571, 0.7539], ["O", 0.0517, 0.288, 0.4331], ["O", 0.3041, 0.4069, 0.9622], ["Zn", 0.5673, 0.4958, 0.1237], ["O", 0.7951, 0.9326, 0.8699], ["Zn", 0.8194, 0.9893, 0.0412], ["Zn", 0.5452, 0.9783, 0.0531], ["O", 0.9405, 0.5345, 0.2015], ["O", 0.9608, 0.4247, 0.876]]}, "run_times": ["r²SCAN and HSE06 on the channel's crystal in our DFT code (8 atoms): 26 s on 16 vCPUs (Intel Xeon).", "melt, quench and vibrations of the glass with PET-MAD, 6 runs (117 atoms): 1,052 to 2,542 s each on 4 vCPUs (AMD EPYC, Intel Xeon).", "r²SCAN relaxation of the glass in our DFT code, 6 runs (117 atoms): 129 to 874 s each on 16 vCPUs (AMD EPYC, Intel Xeon).", "levels of the glass in our DFT code, once with HSE06 and twice with dielectric-dependent PBE0, 6 runs (117 atoms): 450 to 841 s each on 16 vCPUs (AMD EPYC, Intel Xeon).", "melt and quench of the insulator on the channel with PET-MAD, 10 runs (234 atoms): 573 to 1,590 s each on 16 vCPUs (AMD EPYC, Intel Xeon).", "r²SCAN relaxation of the stack in our DFT code, 10 runs (234 atoms): 119 to 229 s each on 16 vCPUs (AMD EPYC, Intel Xeon)."]}